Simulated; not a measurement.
{"formula": "HoAl3", "space_group": "Pm-3m", "property": "relaxed structure and formation energy", "method": {"name": "r²SCAN", "program": "our DFT code", "known_error": "On compounds of trivalent lanthanides with 4f in the core in our tests, it missed measured volumes by 1.5% and five formation enthalpies by 0.1 eV per atom on average. Its competing phases and elements may have used one too. Put on one zero, their energies agreed within 0.13 meV per atom in nine of ten, but about one magnetic run in fifty ended in another state."}, "notes": ["A learned potential took the relaxation's first steps, and DFT finished it. No distortion of lower symmetry was looked for, except any that an order of spins or orbitals brings, so the crystal may be unstable against one.", "The hull is built from a list of measured and predicted phases of these elements, in the same method. Most of those were relaxed by a learned potential and then loosely by DFT, which in a few left the potential's cell as it was.", "The states at the Fermi level are averaged over about 0.1 eV.", "The formation energy is relative to hcp Ho (taken without spin, though weak 5d moments would lower it by about 20 meV per atom) and fcc Al.", "A real form can lie above another if it is made at high pressure or temperature. DFT can also misrank two forms, as r²SCAN puts rutile above anatase, and hcp Co above bcc.", "Ho is calculated as trivalent, with its 4f electrons held in the core, so their moment and levels are left out. Its PAW file is pslibrary's, regenerated with an added f projector that was set by agreement with VASP.", "Holding 4f in the core leaves false steps in formation energy from one lanthanide to the next. The energy above the hull mostly cancels these steps. A frozen 4f shell overstates the lanthanides' contraction. In our r²SCAN tests against measured cells, insulators' volumes were typically 2% too large with Pr or Nd and 1 to 2% too small with Dy to Tm, against 0.5% too large with Y, La or Lu."], "values": {"formation_energy_eV_per_atom": -0.461, "energy_above_hull_meV_per_atom": 7, "band_gap_eV": 0.0, "states_at_fermi_level_per_eV_per_atom": 0.27, "unenhanced_sommerfeld_coefficient_mJ_per_K2_per_mol_of_atoms": 0.64, "density_g_per_cm3": 5.44, "volume_Å3_per_atom": 18.77, "magnetic_order_without_4f_moments": "none", "dimensions_of_bonding": 3, "is_polar": false, "nearest_neighbours_Å": {"Ho–Al": 2.98}, "neighbours": {"Ho": "12 Al at 2.98 Å [cuboctahedron]", "Al": "4 Ho at 2.98 Å and 8 Al at 2.98 Å [cuboctahedron]"}, "lowest_mixture_of_other_formulas": [{"formula": "HoAl4", "space_group": "Imma", "share_of_atoms": 0.625, "formation_energy_eV_per_atom": -0.363, "structure_is_by_analogy": true}, {"formula": "HoAl2", "space_group": "Fd-3m", "share_of_atoms": 0.375, "formation_energy_eV_per_atom": -0.586, "structure_is_from": "the Materials Project"}], "energy_above_that_mixture_meV_per_atom": -14}, "measured": ["Measured: density 5.324 g/cm³ (cubic, X-ray density).", "Measured on HoAl3 (R-3m): volume 18.98 Å³/atom (diffraction)."], "structure": {"cell": {"a": 4.219}, "sites": [["Ho", "1a", 0, 0, 0], ["Al", "3c", 0, 0.5, 0.5]], "relaxed_in": "r²SCAN", "before_relaxation": {"source": "a calculated one from the Materials Project", "space_group": "Pm-3m", "cell": {"a": 4.215}, "sites": [["Ho", "1a", 0, 0, 0], ["Al", "3c", 0, 0.5, 0.5]]}}, "notes_on_the_results": {"notes": ["The crystal lies 7 meV per atom above another structure of this formula, one from the Materials Project in space group R-3m. That structure has a formation energy of −0.468 eV per atom and 19.1 Å³ per atom, and is listed with 12 atoms in its primitive cell. On its own mesh of k-points, that structure's gap is zero in r²SCAN.", "The relaxed crystal is itself among the listed phases, one from the Materials Project, and the Materials Project or the COD lists a sample in its space group.", "No moments survive from a start with parallel spins."]}, "run_times": {"relaxation_and_ground_state": ["Our DFT code, r²SCAN single point, 3 runs (4 atoms): from 1 s (500 k-points, light settings) to 10 s (500 k-points, spin-polarised, light settings) on 4 vCPUs, summing to 18 s.", "Our DFT code, r²SCAN relaxation, 2 runs (4 atoms): 8 s (500 k-points, 5 steps) and 20 s (2,916 k-points, 9 steps) on 4 vCPUs.", "Our DFT code, r²SCAN single point with band energies (4 atoms, 686 k-points, bands at 118 k-points): 5 s on 4 vCPUs (Intel Xeon 6975P-C).", "Together these used 3.4 vCPU-minutes."]}}